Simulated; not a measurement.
{"title": "Selective deposition: H₂ [hydrogen] on what Ru(dmbd)(CO)₃ [tricarbonyl(2,3-dimethylbutadiene)ruthenium] leaves on TiN(111), with a full layer of O in the places of the next N, and H on one O in three", "notation": "A star marks what is bound to the surface. ·H marks a molecule or ligand that has taken up a hydrogen. dmbd is 2,3-dimethylbutadiene and CO is carbonyl. ·H₂ marks one that has taken up two. Where an atom is called the face's, it may be the fragment's.", "series": [{"series": "Selective deposition: H₂ [hydrogen] on what Ru(dmbd)(CO)₃ [tricarbonyl(2,3-dimethylbutadiene)ruthenium] leaves on each surface", "what_changes": "the surface"}, {"series": "Selective deposition: H₂ [hydrogen] on what each precursor leaves on TiN(111), with a full layer of O in the places of the next N, and H on one O in three", "what_changes": "the precursor"}, {"series": "Selective deposition: each co-reactant on what Ru(dmbd)(CO)₃ [tricarbonyl(2,3-dimethylbutadiene)ruthenium] leaves on TiN(111), with a full layer of O in the places of the next N, and H on one O in three", "what_changes": "the co-reactant"}], "method": {"slab": "The slab was cut from the bulk crystal, with 7 atomic layers, of which 4 are Ti. The lowest 3 are held at the bulk's places. A held layer of O covers its back. It carries the product of the fastest first reaction that was found, O–H* + Ru(dmbd)(CO)₃ → O–Ru(CO)₃(dmbd·H)*. For this record DFT relaxed all but the 48 held atoms of the slab's 135 (RuTi₄₈C₉H₁₄N₃₆O₂₇), in a periodic cell of 10.35 by 10.35 Å at 120° (0.93 nm²) that is 30 Å high.", "dft": "Plane-wave PAW DFT, with a cutoff of 540 eV (around which the plane waves fade out), a 3×3 mesh of k-points shifted from Γ by 0.5 and 0.5 of a step, Gaussian smearing of 0.2 eV and a dipole correction. Each gas is one molecule in a box, at the same cutoff. Structures were converged on r²SCAN+rVV10's own forces, to 0.03 eV/Å unless a doubt says otherwise, by our optimiser, in which a learned potential only chooses the next point. Each energy is then a single point with a search for lower electronic states, magnetic ones included. The values in optB88-vdW, rev-vdW-DF2 and RPBE are such single points on r²SCAN+rVV10's structures, and not those methods' own minima or saddles. RPBE has no dispersion term, so can put a state that dispersion binds, as it does a large adsorbed molecule, far too high.", "search_for_poses": "The bound state is the lowest unreacted one that the searches for reactions met, so only places near the reacting sites were tried.", "search_for_reactions": "The sorts of reaction were chosen by rule, from the molecule's groups and the face's sites. Each was searched with the potential PET-MAD (PET-MAD-S 1.6, learned from r²SCAN without spin), with D3(BJ) added, from many docked starts at a few sites of each kind, by climbing from half-made bonds and by driving them. DFT followed the likeliest paths of the likeliest sorts, going by their tops and by how firmly their products are held. A product is its own path's, and a lower one may lie at another site. A saddle has a negative curvature in DFT, and was followed down on both sides. No barrier was searched for between the gas, the bound state and a path's own start. A lower path, or another reaction altogether, may exist.", "warnings": "The optimiser's points go through the program's interface for dynamics, which can warn of a trajectory's energy whenever the search jumps to an unrelated structure. A real change of electronic state at a given structure shows against its single point, and is then listed as a doubt.", "states": "All of these are r²SCAN+rVV10's, unless a key names another method. An atom's number is its place in the cell, and a bonded neighbour is any atom within about 1.3 times the sum of the covalent radii, which at a saddle can be a mere contact. Energies count from the surface before the step, with any arriving gas far away. An imaginary wavenumber is from DFT's curvature along a direction that the optimiser's model gave, so its size is a lower limit. Where a molecule has no bound empty level, its LUMO is a state of its box. A d band's centre is taken from 10 eV below the Fermi level to 5 eV above. The dipole is the whole cell's, and is positive where its positive end is on top. Lists of vibrations hold the other atoms still, and so can give a smaller imaginary one. Positions are those of the molecule and the atoms that hold it, with the vacuum along +z."}, "known_errors": ["This method's transition states missed our check against measurements: r²SCAN+rVV10 put 18 of 19, mostly of small molecules on silicon and metals, lower against the gas than experiments do, and was off by 0.38 eV on average (76% of their mean size, or 3.7 decades in a rate at 250 °C), and rev-vdW-DF2 by 0.30 eV (59%). A second check judged r²SCAN+rVV10's mean errors by pass marks that we fixed beforehand. Its measurements are mostly of small molecules, and its desorptions mostly of weakly bound ones, near 200 K. The 55 free-energy barriers to desorption from metals were 22% off, mostly too high, which passes, but is no better than guessing one value for all (rev-vdW-DF2 was 30% off, mostly too low, and misses). Without Au and Ag r²SCAN+rVV10's error is 32%, which would miss. The 31 on bare oxides and graphite were 18% off, which passes (rev-vdW-DF2 was 29% off, and misses). The 20 prefactors of desorption were 1.5 decades off, mostly too high, which only just passes, but is no better than guessing one value for all. The 16 free-energy barriers to a first reaction on metals were 26% off, mostly too low, which misses (rev-vdW-DF2 was 26% off, mostly too low, and misses). The 14 free-energy barriers to a layer's decomposition on metals were 51% off, mostly too high, which misses, and is no better than guessing one value for all (rev-vdW-DF2 was 50% off, and misses). The worst was four times too high, in a perfect layer that left its fragments no free site, and 3 more layers gave no value. The 10 chances that a precursor reacts at a collision were 4.2 decades off, too high in 8, which misses, and is no better than guessing one value for all (rev-vdW-DF2 was 4.0 decades off, too high in 8, and misses). About half of those references are our estimates from the dose that saturates a face, whereas the calculation is for its best site. The 12 chances that H₂ or CH₄ reacts at a collision with a metal were 1.6 decades off, too high in 12, which passes (rev-vdW-DF2 was 1.0 decades off, too high in 10, and passes). The 43 full layers' densities were 27% off, which misses. On metals the outcome was right for 42 of 43 molecules that react on heating, and 18 of 27 that leave whole, which misses. Another 5 of its slowest cases hadn't ended. No rate was checked for a precursor of Mo, Ru or Hf, on a native oxide, or for any precursor on a layer.", "In r²SCAN+rVV10, 39 bound states moved by 0.02 eV on average (1% of the binding), and by 0.2 eV at most. The tops of 34 fastest reactions moved by 0.11 eV (11% of the barrier): four were lower by 0.1 to 0.5 eV, and three were higher, the worst by 0.8 and 1.2 eV. Once a slower reaction's top fell by 0.5 eV, which made it the fastest. Both searches share their potentials and their rules for sites, so they can miss the same path.", "Outside the rates, energies are electronic ones, extrapolated to no smearing, with no zero-point, thermal or entropy terms and no spin–orbit coupling. They hold for this slab and coverage, and the slab's size wasn't varied for this case.", "The face is one ideal slab, without steps, defects or impurities other than any that its description names, and it carries one such molecule in each cell.", "These are calculated steps on ideal slabs, and no forecast of whether or where a film grows, even where the methods agree. A rule that we built on such steps called 22 of 50 published cases of selective deposition rightly (44%), where always saying “no selectivity” gets 25.", "Our oxidised TiN ends in a closed, ordered layer, in which each O is bonded to three Ti, with no terminal OH or open Ti. In r²SCAN+rVV10 at 250 °C, eight inhibitors reacted 3 to 26 decades more slowly on it than on our amorphous TiO₂, so a real, disordered oxide on TiN may be far more reactive."], "binding": {"value": {"quantity": "adsorption energy, which is negative where it binds. With its sign turned it's the barrier to desorption, if none lies in the way of adsorption", "eV": {"r²SCAN+rVV10": -0.26, "optB88-vdW": -0.2, "rev-vdW-DF2": -0.25, "RPBE": -0.49}, "agreement": "The slab's 3 methods with dispersion agree on the sign, and span 0.06 eV, or 23% of r²SCAN+rVV10's value. RPBE, without dispersion, has the same sign as r²SCAN+rVV10."}, "held_by": "1 bond between its H and the face's Ru", "shortest_distances_Å": {"its H to the face's Ru": 1.85}, "its_most_stretched_bond": "H–H, by 8%", "states": {"the surface alone": {"bonded_neighbours_Å": {"Ru113": "C132 1.85, C134 1.86, C130 2.02, C119 2.13, H94 1.97, O93 2.20"}, "bader_charges_e": {"Ru113": 1.06}, "work_function_eV": 3.46, "d_band_centres_from_the_fermi_level_eV": {"Ru113": -2.87}, "dipole_e_Å": 1.26}, "the free molecule": {"bonded_neighbours_Å": {"H136": "H137 0.74", "H137": "H136 0.74"}, "bader_charges_e": {"H136": 0.0, "H137": 0.0}, "homo_lumo_gap_eV": {"r²SCAN+rVV10": 10.91}}, "the bound molecule": {"bonded_neighbours_Å": {"Ru113": "H136 1.85, H137 1.92, C132 1.86, C134 1.88, C130 2.01, C119 2.23, O93 2.18", "H136": "H137 0.80, Ru113 1.85", "H137": "H136 0.80, Ru113 1.92"}, "bader_charges_e": {"Ru113": 1.05, "H136": -0.01, "H137": 0.07, "sum over the atoms from the gas": 0.06}, "work_function_eV": 3.43, "dipole_e_Å": 1.28}}, "vibrations": {"method": "r²SCAN+rVV10, harmonic, with imaginary wavenumbers written as negative", "moving_atoms": "H3O", "zero_point_energy_less_the_reactants_eV": 0.19, "wavenumbers_per_cm": [3550, 2996, 1363, 1196, 1110, 874, 563, 501, 482, 419, 401, 263]}, "positions_Å": "O93 2.58 7.46 15.41; Ru113 2.40 7.26 17.57; C119 3.81 8.96 17.86; C130 1.12 5.72 17.48; C132 2.15 7.24 19.42; C134 3.86 6.09 17.82; H136 1.40 8.82 17.60; H137 0.92 8.39 17.12"}, "reactions": [{"sort": "displacement of the fragment's CO", "equation": "Ru(CO)₃(dmbd·H)* + H₂ → Ru(CO)₂(dmbd·H)(H₂)* + CO", "reacting_bonds": {"where_the_path's_search_began": "at the grafted Ru", "bonds_to_form": ["Ru113–H137"], "bonds_to_break": ["Ru113–C130"], "pairs_that_the_search_drew_together": ["Ru113–H136"], "bonds_free_to_break_or_stay": ["H136–H137"]}, "outcome": "One saddle was found on the path.", "values": [{"quantity": "barrier, from the bound molecule to the highest saddle", "eV": {"r²SCAN+rVV10": 0.74, "optB88-vdW": 0.64, "rev-vdW-DF2": 0.71, "RPBE": 0.61}, "agreement": "The slab's 3 methods with dispersion span 0.10 eV, or 14% of r²SCAN+rVV10's value."}, {"quantity": "energy of the highest saddle, from the reactants apart", "eV": {"r²SCAN+rVV10": 0.48, "optB88-vdW": 0.44, "rev-vdW-DF2": 0.46, "RPBE": 0.12}, "agreement": "The slab's 3 methods with dispersion agree on the sign, and span 0.04 eV, or 8% of r²SCAN+rVV10's value. RPBE, without dispersion, has the same sign as r²SCAN+rVV10."}, {"quantity": "reaction energy with all the products on the surface, from the reactants apart", "eV": {"r²SCAN+rVV10": 0.37, "optB88-vdW": 0.35, "rev-vdW-DF2": 0.37, "RPBE": -0.02}, "agreement": "The slab's 3 methods with dispersion agree on the sign, and span 0.02 eV, or 5% of r²SCAN+rVV10's value."}, {"quantity": "reaction energy with the by-product in the gas, from the reactants apart", "eV": {"r²SCAN+rVV10": 0.72, "optB88-vdW": 0.73, "rev-vdW-DF2": 0.66, "RPBE": -0.13}, "agreement": "The slab's 3 methods with dispersion agree on the sign, and span 0.07 eV, or 10% of r²SCAN+rVV10's value. RPBE, without dispersion, has the opposite sign to r²SCAN+rVV10."}, {"quantity": "desorption energy of the by-product, which includes the surface's relaxation afterwards, with no barrier searched for", "eV": {"r²SCAN+rVV10": 0.34, "optB88-vdW": 0.39, "rev-vdW-DF2": 0.3, "RPBE": -0.11}, "agreement": "The slab's 3 methods with dispersion agree on the sign, and span 0.09 eV, or 26% of r²SCAN+rVV10's value. RPBE, without dispersion, has the opposite sign to r²SCAN+rVV10."}], "states": [{"state": "the path's start", "is": "a minimum", "energy_eV": -0.26, "lengths_Å": {"Ru113–H137": 1.92, "Ru113–C130": 2.01, "Ru113–H136": 1.85, "H136–H137": 0.8}, "bonded_neighbours_Å": {"Ru113": "H136 1.85, H137 1.92, C132 1.86, C134 1.88, C130 2.01, C119 2.23, O93 2.18", "C130": "O131 1.14, Ru113 2.01", "H136": "H137 0.80, Ru113 1.85", "H137": "H136 0.80, Ru113 1.92"}, "bader_charges_e": {"Ru113": 1.05, "C130": 1.09, "H136": -0.01, "H137": 0.07, "sum over the atoms from the gas": 0.06}, "work_function_eV": 3.43, "dipole_e_Å": 1.28, "other_bonds_since_the_reactants": "H94–Ru113 parted"}, {"state": "the saddle", "is": "a saddle", "energy_eV": 0.48, "lengths_Å": {"Ru113–H137": 2.0, "Ru113–C130": 2.9, "Ru113–H136": 1.9, "H136–H137": 0.79}, "angles_deg": {"C130–Ru113–H137": 81, "H136–H137–Ru113": 71}, "imaginary_wavenumber_per_cm": 97, "bonded_neighbours_Å": {"Ru113": "C132 1.84, C134 1.85, C119 2.15, H136 1.90, H137 2.00, O93 2.13", "C130": "O131 1.13", "H136": "H137 0.79, Ru113 1.90", "H137": "H136 0.79, Ru113 2.00"}, "bader_charges_e": {"Ru113": 0.95, "C130": 1.17, "H136": -0.05, "H137": 0.1}, "work_function_eV": 3.51, "dipole_e_Å": 1.24, "other_bonds_since_the_reactants": "H94–Ru113 parted"}, {"state": "the path's end", "is": "a minimum", "energy_eV": 0.37, "lengths_Å": {"Ru113–H137": 2.01, "Ru113–C130": 3.97, "Ru113–H136": 1.88, "H136–H137": 0.79}, "bonded_neighbours_Å": {"Ru113": "C132 1.84, C134 1.85, C119 2.14, H136 1.88, H137 2.01, O93 2.11", "C130": "O131 1.13", "H136": "H137 0.79, Ru113 1.88", "H137": "H136 0.79, Ru113 2.01"}, "bader_charges_e": {"Ru113": 0.96, "C130": 1.2, "H136": -0.06, "H137": 0.11}, "work_function_eV": 3.54, "dipole_e_Å": 1.22, "other_bonds_since_the_reactants": "H94–Ru113 parted"}, {"state": "the surface after the step", "is": "a minimum", "lengths_Å": {"Ru113–H137": 2.0, "Ru113–H136": 1.87, "H136–H137": 0.79}, "bonded_neighbours_Å": {"Ru113": "C132 1.84, C134 1.85, C119 2.13, H136 1.87, H137 2.00, O93 2.11", "H136": "H137 0.79, Ru113 1.87", "H137": "H136 0.79, Ru113 2.00"}, "bader_charges_e": {"Ru113": 0.96, "H136": -0.06, "H137": 0.1}, "work_function_eV": 3.53, "dipole_e_Å": 1.23, "other_bonds_since_the_reactants": "H94–Ru113 parted"}, {"state": "the leaving gas", "is": "a molecule of CO", "bonded_neighbours_Å": {"C130": "O131 1.13"}, "bader_charges_e": {"C130": 1.21}, "homo_lumo_gap_eV": {"r²SCAN+rVV10": 7.82}}], "vibrations_at_its_top": {"method": "r²SCAN+rVV10, harmonic, with imaginary wavenumbers written as negative", "moving_atoms": "CH3O2", "zero_point_energy_less_the_reactants_eV": 0.14, "wavenumbers_per_cm": [3678, 2999, 2090, 1270, 1193, 1115, 768, 538, 499, 476, 418, 403, 373, 251, 122, 100, 48, -75]}, "positions_Å": {"the saddle": "O93 2.57 7.46 15.38; Ru113 2.26 7.23 17.48; C119 3.83 8.64 17.90; C130 -0.17 5.68 17.80; O131 -0.10 4.56 17.94; C132 1.85 7.03 19.26; C134 3.40 5.79 17.69; H136 1.24 8.82 17.71; H137 0.93 8.65 17.01", "the surface after the step": "O93 2.57 7.46 15.35; Ru113 2.04 6.96 17.34; C119 3.39 8.43 18.10; C132 1.36 6.46 18.97; C134 3.28 5.62 17.59; H136 0.87 8.39 17.68; H137 0.66 8.35 16.91"}}, {"sort": "scission of its H–H bond across the fragment's bond to the face", "equation": "Ru(CO)₃(dmbd·H)* + H₂ → RuH(CO)₃(dmbd·H)* + H*, with that H on an atom that held the fragment", "reacting_bonds": {"where_the_path's_search_began": "with its hydrogen going to an O atom bonded to one Ru and three Ti", "bonds_to_form": ["H137–O93", "Ru113–H136"], "bonds_to_break": ["H136–H137"], "bonds_free_to_break_or_stay": ["Ru113–O93"]}, "outcome": "One saddle was found on the path.", "values": [{"quantity": "barrier, from the bound molecule to the highest saddle", "eV": {"r²SCAN+rVV10": 0.26, "optB88-vdW": 0.29, "rev-vdW-DF2": 0.26, "RPBE": 0.26}, "agreement": "The slab's 3 methods with dispersion span 0.03 eV, or 12% of r²SCAN+rVV10's value."}, {"quantity": "energy of the highest saddle, from the reactants apart", "eV": {"r²SCAN+rVV10": 0.0, "optB88-vdW": 0.09, "rev-vdW-DF2": 0.01, "RPBE": -0.23}, "agreement": "The slab's 3 methods with dispersion span 0.09 eV."}, {"quantity": "reaction energy with all the products on the surface, from the reactants apart", "eV": {"r²SCAN+rVV10": -0.4, "optB88-vdW": -0.26, "rev-vdW-DF2": -0.36, "RPBE": -0.68}, "agreement": "The slab's 3 methods with dispersion agree on the sign, and span 0.14 eV, or 35% of r²SCAN+rVV10's value. RPBE, without dispersion, has the same sign as r²SCAN+rVV10."}], "states": [{"state": "the saddle", "is": "a saddle", "energy_eV": 0.0, "lengths_Å": {"H137–O93": 1.47, "Ru113–H136": 1.8, "H136–H137": 0.88, "Ru113–O93": 3.34}, "angles_deg": {"H136–H137–O93": 164, "Ru113–O93–H137": 26, "H137–H136–Ru113": 99, "O93–Ru113–H136": 42}, "imaginary_wavenumber_per_cm": 515, "bonded_neighbours_Å": {"O93": "Ti79 2.03, Ti82 2.03, Ti83 2.03", "Ru113": "H136 1.80, C132 1.85, C134 1.89, C130 2.00, C119 2.22, O98 2.23", "H136": "H137 0.88, Ru113 1.80", "H137": "H136 0.88"}, "bader_charges_e": {"O93": -1.25, "Ru113": 1.04, "H136": -0.23, "H137": 0.32, "sum over the atoms from the gas": 0.09}, "work_function_eV": 3.71, "dipole_e_Å": 1.14, "other_bonds_since_the_reactants": "O98–Ru113 formed, and H94–Ru113 parted"}, {"state": "the path's end", "is": "a minimum", "energy_eV": -0.4, "lengths_Å": {"H137–O93": 0.99, "Ru113–H136": 1.67, "H136–H137": 1.59, "Ru113–O93": 3.59}, "bonded_neighbours_Å": {"O93": "H137 0.99, Ti82 2.11, Ti83 2.11, Ti79 2.12", "Ru113": "H136 1.67, C132 1.84, C130 1.95, C134 1.95, C119 2.23, O98 2.31", "H136": "Ru113 1.67", "H137": "O93 0.99"}, "bader_charges_e": {"O93": -1.33, "Ru113": 0.96, "H136": -0.29, "H137": 0.61, "sum over the atoms from the gas": 0.32}, "work_function_eV": 4.44, "dipole_e_Å": 0.76, "other_bonds_since_the_reactants": "O98–Ru113 formed, and H94–Ru113 parted"}]}], "other_sorts_that_were_searched": [{"sort": "transfer of its hydrogen to the fragment's dmbd·H", "equation": "Ru(CO)₃(dmbd·H)* + H₂ → RuH(CO)₃* + dmbd·H₂", "outcome": "DFT followed it, but its top, its product or its rate was unsound, so its values are left out. As calculated it wasn't clearly faster than those that are given, though it might be."}], "rates": {"about": "Rates are by transition-state theory, from each named method's energies on r²SCAN+rVV10's structures, with a value for each temperature. The spread is the range of the methods' logarithms. rev-vdW-DF2 and optB88-vdW are close kin, so their agreement shows little. Gases are ideal, with their translation, rigid rotation, symmetry number and spin. Calculated vibrations are r²SCAN+rVV10's harmonic ones, of the whole molecule and of the surface's light atoms that it engages. A small imaginary one counts as real, and any under 50 cm⁻¹ is raised to that. Estimated vibrations come from a rule of ours, which turns a gas's rigid motions into soft vibrations and is fitted to calculated ones, so their prefactors are only typical ones. On 919 calculated states, most of them outside that fit, it misses the free energy's thermal part by 12% on average (about 13-fold in a rate at 280 °C), and by far more with bulky ligands, so it's shifted to match a like calculated state where there is one. Where H₂ meets a precursor's fragment, the estimate for a top or an added product is instead the median of the like calculated ones, which misses those by 7% on average. Every site is taken to cover 0.2 nm², to match the calculated one, to ignore its neighbours and to trap each molecule that strikes it while it's empty. Desorption follows from that by detailed balance. “At once” marks a constant over kT/h, about 10¹³ s⁻¹, where this theory fails and no spread is given. A reaction's rate is how fast an unreacted site is converted for good, if that were its only reaction. A product can fall back until its by-product leaves, or until a further step uses it up, which is assumed to take a second. Only the time that a site spends unreacted is counted, so a rate can exceed that step's. The rate includes the wait for a molecule, so it can't exceed the collisions, and methods that all reach that limit may still differ on the barrier. Tunnelling, other conformers and a weakly bound molecule's free gliding are left out, so the spread isn't the whole error. These are single steps on an ideal face, and not rates of growth.", "celsius": [150, 250, 350, 450], "log10_collisions_with_a_site_per_second": [5.3, 5.2, 5.2, 5.1], "the_whole_molecule": {"vibrations": "calculated", "entropy_of_adsorption_J_per_mol_K_at_250_C_and_1_bar": -121, "desorption": {"log10_rate_constant_per_second": {"r²SCAN+rVV10": ["at once", "at once", "at once", "at once"], "rev-vdW-DF2": ["at once", "at once", "at once", "at once"], "optB88-vdW": ["at once", "at once", "at once", "at once"]}}, "log10_share_of_sites_taken_if_it_did_not_react": {"r²SCAN+rVV10": [-8.6, -9.0, -9.2, -9.3], "rev-vdW-DF2": [-8.8, -9.1, -9.3, -9.4], "optB88-vdW": [-9.4, -9.5, -9.7, -9.7], "spread": [0.8, 0.5, 0.5, 0.4]}}, "reactions": [{"equation": "Ru(CO)₃(dmbd·H)* + H₂ → Ru(CO)₂(dmbd·H)(H₂)* + CO", "vibrations": "calculated", "over_its_transition_state_from_the_bound_molecule": {"log10_prefactor_per_second_at_250_C": 13.9, "arrhenius_activation_energy_eV_at_250_C": {"r²SCAN+rVV10": 0.73, "rev-vdW-DF2": 0.7, "optB88-vdW": 0.63}, "log10_rate_constant_per_second": {"r²SCAN+rVV10": [5.2, 6.9, 8.0, 8.8], "rev-vdW-DF2": [5.6, 7.2, 8.3, 9.1], "optB88-vdW": [6.4, 7.8, 8.8, 9.5], "spread": [1.2, 0.9, 0.8, 0.7]}}, "log10_reverse_rate_constant_per_second": {"r²SCAN+rVV10": [11.0, 11.2, 11.4, 11.5], "rev-vdW-DF2": [11.1, 11.3, 11.5, 11.6], "optB88-vdW": [11.1, 11.3, 11.5, 11.6], "spread": [0.1, 0.1, 0.1, 0.1]}, "desorption_of_its_by_product": {"log10_prefactor_per_second_at_250_C": 14.4, "arrhenius_activation_energy_eV_at_250_C": {"r²SCAN+rVV10": 0.25, "rev-vdW-DF2": 0.21, "optB88-vdW": 0.3}, "log10_rate_constant_per_second": {"r²SCAN+rVV10": [11.4, 12.0, 12.4, 12.6], "rev-vdW-DF2": [11.9, 12.4, 12.7, 12.9], "optB88-vdW": [10.9, 11.6, 12.0, 12.3], "spread": [1.0, 0.8, 0.7, 0.6]}}, "log10_chance_that_a_colliding_molecule_reacts_before_it_leaves": {"r²SCAN+rVV10": [-8.8, -7.3, -6.4, -5.6], "rev-vdW-DF2": [-8.5, -7.1, -6.2, -5.5], "optB88-vdW": [-8.7, -7.1, -6.1, -5.4], "spread": [0.3, 0.2, 0.3, 0.2]}, "log10_rate_per_site_per_second_if_it_were_the_only_reaction": {"r²SCAN+rVV10": [-3.5, -2.1, -1.2, -0.5], "rev-vdW-DF2": [-3.2, -1.9, -1.0, -0.4], "optB88-vdW": [-3.4, -1.9, -0.9, -0.3], "spread": [0.3, 0.2, 0.3, 0.2]}}, {"equation": "Ru(CO)₃(dmbd·H)* + H₂ → RuH(CO)₃(dmbd·H)* + H*, with that H on an atom that held the fragment", "note": "By r²SCAN+rVV10 at 150 °C its product mostly falls back, so its rate rests on the assumed further step, and would be higher if that is quicker.", "vibrations": "calculated and estimated", "over_its_transition_state_from_the_bound_molecule": {"log10_prefactor_per_second_at_250_C": 12.8, "log10_rate_constant_per_second": {"r²SCAN+rVV10": [10.6, 11.1, 11.3, 11.6], "rev-vdW-DF2": [10.7, 11.1, 11.4, 11.6], "optB88-vdW": [10.3, 10.8, 11.1, 11.4], "spread": [0.4, 0.3, 0.3, 0.2]}}, "log10_rate_per_site_per_second_if_it_were_the_only_reaction": {"r²SCAN+rVV10": [-7.5, -8.1, -8.5, -8.8], "rev-vdW-DF2": [-8.0, -8.5, -8.8, -9.1], "optB88-vdW": [-9.1, -9.4, -9.6, -9.7], "spread": [1.6, 1.3, 1.1, 0.9]}}]}, "run_times": ["r²SCAN+rVV10 relaxation, with the learned potential PET-MAD choosing the steps, 15 runs (135 to 137 atoms): 614 to 6,554 s each on 16 vCPUs (Intel Xeon).", "r²SCAN+rVV10 single point, with a search for lower electronic states, 24 runs (135 to 137 atoms): 769 to 3,580 s each on 16 vCPUs (AMD EPYC, Intel Xeon).", "r²SCAN+rVV10 relaxation of a molecule in the DFT code, with the learned potential PET-MAD choosing the steps, 3 runs (2 to 18 atoms): 13 to 63 s each on 8 vCPUs (AMD EPYC, Intel Xeon).", "r²SCAN+rVV10 single point of a molecule in the DFT code, with a search for lower electronic states, 3 runs (2 to 18 atoms): 16 to 133 s each on 8 vCPUs (AMD EPYC, Intel Xeon).", "search for the step's paths with the learned potential PET-MAD and D3(BJ), 3 runs (137 atoms): 3,085 to 8,058 s each on 16 vCPUs (Intel Xeon).", "r²SCAN+rVV10 search for saddles and their ends in the DFT code, with the learned potential PET-MAD choosing the steps, 6 runs (137 atoms): 3,107 to 27,138 s each on 32 vCPUs (AMD EPYC, Intel Xeon).", "r²SCAN+rVV10 search for saddles and their ends in the DFT code, with the learned potential PET-MAD choosing the steps, 2 runs (137 atoms): 12,140 to 20,420 s each on 16 vCPUs (Intel Xeon).", "r²SCAN+rVV10 single point, with a search for lower electronic states, 6 runs (119 to 137 atoms): 479 to 1,729 s each on 32 vCPUs (AMD EPYC, Intel Xeon).", "r²SCAN+rVV10 relaxation, with the learned potential PET-MAD choosing the steps, 3 runs (119 to 137 atoms): 592 to 3,409 s each on 32 vCPUs (AMD EPYC, Intel Xeon).", "anneals by molecular dynamics, and relaxations with a learned potential, and not DFT, 3 runs (119 to 137 atoms): 26 to 49 s each on one shared H100.", "rev-vdW-DF2 single point of a molecule in the DFT code, with a search for lower electronic states, 3 runs (2 to 18 atoms): 10 to 18 s each on 8 vCPUs (AMD EPYC).", "optB88-vdW single point of a molecule in the DFT code, with a search for lower electronic states, 3 runs (2 to 18 atoms): 10 to 18 s each on 8 vCPUs (AMD EPYC).", "RPBE single point of a molecule in the DFT code, with a search for lower electronic states, 3 runs (2 to 18 atoms): 6 to 11 s each on 8 vCPUs (AMD EPYC).", "rev-vdW-DF2 single point, with a search for lower electronic states (135 atoms): 251 s on 32 vCPUs (AMD EPYC).", "optB88-vdW single point, with a search for lower electronic states (135 atoms): 244 s on 32 vCPUs (AMD EPYC).", "RPBE single point, with a search for lower electronic states (135 atoms): 297 s on 32 vCPUs (Intel Xeon).", "rev-vdW-DF2 single points on 4 structures in the DFT code, with a search for lower electronic states (137 atoms): 1,557 s on 32 vCPUs (Intel Xeon).", "optB88-vdW single points on 4 structures in the DFT code, with a search for lower electronic states (137 atoms): 1,071 s on 32 vCPUs (AMD EPYC).", "RPBE single points on 4 structures in the DFT code, with a search for lower electronic states (137 atoms): 1,065 s on 32 vCPUs (AMD EPYC).", "rev-vdW-DF2 single point, with a search for lower electronic states (135 atoms): 1,135 s on 16 vCPUs (Intel Xeon).", "optB88-vdW single point, with a search for lower electronic states (135 atoms): 743 s on 16 vCPUs (Intel Xeon).", "RPBE single point, with a search for lower electronic states (135 atoms): 428 s on 16 vCPUs (Intel Xeon).", "rev-vdW-DF2 single points on 3 structures in the DFT code, with a search for lower electronic states (137 atoms): 3,354 s on 16 vCPUs (Intel Xeon).", "optB88-vdW single points on 3 structures in the DFT code, with a search for lower electronic states (137 atoms): 1,623 s on 16 vCPUs (Intel Xeon).", "RPBE single points on 3 structures in the DFT code, with a search for lower electronic states (137 atoms): 1,490 s on 16 vCPUs (Intel Xeon).", "rev-vdW-DF2 single points on 4 structures in the DFT code, with a search for lower electronic states (137 atoms): 3,471 s on 16 vCPUs (Intel Xeon).", "optB88-vdW single points on 4 structures in the DFT code, with a search for lower electronic states (137 atoms): 2,776 s on 16 vCPUs (Intel Xeon).", "RPBE single points on 4 structures in the DFT code, with a search for lower electronic states (137 atoms): 2,541 s on 16 vCPUs (Intel Xeon).", "r²SCAN+rVV10 force constants by finite differences in the DFT code, 6 runs (135 to 137 atoms): 650 to 2,862 s each on 16 vCPUs (AMD EPYC, Intel Xeon).", "r²SCAN+rVV10 force constants by finite differences in the DFT code, 2 runs (2 atoms): 25 to 33 s each on 8 vCPUs (AMD EPYC).", "r²SCAN+rVV10 force constants by finite differences in the DFT code, 4 runs (135 to 137 atoms): 2,778 to 5,775 s each on 32 vCPUs (AMD EPYC, Intel Xeon)."]}